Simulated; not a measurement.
{"formula": "K2Mg3Br8", "space_group": "C2/m", "property": "relaxed structure and formation energy", "method": {"name": "r²SCAN+rVV10", "program": "dft"}, "notes": ["A learned potential took the relaxation's first steps, and DFT finished it. No distortion of lower symmetry was looked for, except any that an order of spins or orbitals brings, so the crystal may be unstable against one.", "The hull is built from a list of measured and predicted phases of these elements, in the same method. Most of those were relaxed by a learned potential and then loosely by DFT, which in a few left the potential's cell as it was.", "A label such as Mg1 counts that element's sites, in the structure's order.", "The formation energy is relative to bcc K, hcp Mg and solid Br₂.", "Our list of phases has no other structure of this formula, so none was compared.", "The gap of a halide in r²SCAN+rVV10 is typically 25 to 35% too narrow, by our tests."], "values": {"formation_energy_eV_per_atom": -1.777, "energy_above_hull_meV_per_atom": 32, "cohesive_energy_eV_per_atom": 3.25, "band_gap_eV": 4.69, "gap_is_direct": false, "least_direct_gap_eV": 4.76, "density_g_per_cm3": 3.28, "volume_Å3_per_atom": 30.82, "magnetic_order": "none", "dimensions_of_bonding": 3, "is_polar": false, "nearest_neighbours_Å": {"Mg–Br": 2.63, "K–Br": 3.19}, "neighbours": {"K": "6 Br at 3.19 to 3.28 Å [KBr₆ trigonal prism]", "Mg1": "6 Br (4 at 2.65 and 2 at 2.70 Å) [MgBr₆ octahedron, angles 86 to 94°]", "Mg2": "6 Br (2 at 2.63, 2 at 2.67 and 2 at 2.79 Å) [MgBr₆ octahedron, angles 84 to 96°]", "Br1": "3 Mg (1 at 2.70 and 2 at 2.79 Å) and 1 K at 3.25 Å", "Br2": "2 Mg at 2.63 Å (91° apart) and 1 K at 3.19 Å", "Br3": "2 Mg at 2.65 and 2.67 Å (97° apart) and 2 K at 3.20 and 3.28 Å"}, "shortest_distances_of_other_pairs_Å": {"Mg–Mg": 3.77}, "lowest_mixture_of_other_formulas": [{"formula": "KMgBr3", "space_group": "Pnma", "share_of_atoms": 0.769, "formation_energy_eV_per_atom": -1.839, "structure_is_from": "Alexandria"}, {"formula": "MgBr2", "space_group": "P-3m1", "share_of_atoms": 0.231, "formation_energy_eV_per_atom": -1.71, "structure_is_from": "the Materials Project"}], "energy_above_that_mixture_meV_per_atom": 32}, "structure": {"cell": {"a": 15.626, "b": 7.876, "c": 6.827, "beta": 107.53}, "sites": [["K", "4i", 0.2606, 0, 0.8329], ["Mg", "2a", 0, 0, 0], ["Mg", "4h", 0, 0.2609, 0.5], ["Br", "4i", 0.0997, 0, 0.3997], ["Br", "4i", 0.392, 0, 0.5548], ["Br", "8j", 0.0978, 0.2363, 0.893]], "relaxed_in": "r²SCAN+rVV10", "before_relaxation": {"source": "a calculated one from the Alexandria database", "space_group": "C2/m", "cell": {"a": 15.942, "b": 8.057, "c": 6.958, "beta": 107.54}, "sites": [["K", "4i", 0.2637, 0, 0.833], ["Mg", "2a", 0, 0, 0], ["Mg", "4h", 0, 0.2602, 0.5], ["Br", "4i", 0.0979, 0, 0.3987], ["Br", "4i", 0.3939, 0, 0.5511], ["Br", "8j", 0.0972, 0.2316, 0.8894]]}}, "notes_on_the_results": {"notes": ["Through its 6 Br, each Mg shares edges with 4 Mg. That count leaves out K.", "The relaxed crystal is itself among the listed phases, one from Alexandria.", "No moments survive from a start with parallel spins.", "The band gap is indirect, from a point near k = (0.61, 0.49, −0.28) to Γ. The least direct gap lies at Γ. Here k is in the reciprocal axes of the conventional cell."], "on_the_method": {"known_error": "On compounds with a large volume per atom in our tests, it missed measured formation enthalpies by 0.06 eV per atom and volumes by 1.7% on average. Its competing phases and elements may have used any of our builds. Put on one zero, their energies agreed within 0.13 meV per atom in nine of ten, but about one magnetic run in fifty ended in another state."}}, "run_times": {"relaxation_and_ground_state": ["The learned potential PET-MAD, first guess at the structure, which DFT may not use (13 atoms): 11 s on 4 vCPUs (AMD EPYC).", "r²SCAN+rVV10 single point (13 atoms, 24 k-points, spin-polarised): 14 s on 4 vCPUs (Intel Xeon).", "r²SCAN+rVV10 single point (13 atoms, 120 k-points): 6 s on 16 vCPUs (AMD EPYC).", "r²SCAN+rVV10 relaxation (13 atoms, 24 k-points, 5 steps): 4 s on 16 vCPUs (AMD EPYC).", "r²SCAN+rVV10 single point with band energies, 2 runs (13 atoms, 30 k-points): 5 s (bands at 44 k-points) and 9 s (bands at 79 k-points) on 16 vCPUs (Intel Xeon).", "Together these used 8.1 vCPU-minutes."]}}